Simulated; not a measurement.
{"formula": "(HBr)(HI)", "space_group": "Cm", "property": "band gap", "method": {"name": "HSE06, without phonons or spin–orbit coupling, but for the values that name the coupling", "program": "dft", "known_error": "In our tests on crystals of molecules or rare-gas atoms, HSE06's gap was 2 to 4.6 eV narrower than our G₀W₀'s and 3.8 narrower than one measured band gap, though 0.3 above one edge of absorption."}, "notes": ["The change that spin–orbit coupling makes to the gap is from HSE06 made self-consistent with it.", "Coordinates of k are in the reciprocal axes of the conventional cell."], "values": {"band_gap_eV": 4.7, "gap_type": "indirect", "valence_top_at": "Γ", "conduction_bottom_at": "zone-boundary point k = (0, 1, 0)", "least_direct_gap_eV": 5.16, "least_direct_gap_at": "Γ", "band_gap_with_spin_orbit_eV": 4.5, "least_direct_gap_with_spin_orbit_eV": 4.97}, "structure": {"cell": {"a": 5.562, "b": 6.446, "c": 5.575, "beta": 89.57}, "sites": [["H", "2a", 0, 0, 0], ["H", "2a", 0.1268, 0, 0.4859], ["I", "2a", 0.3371, 0, 0.6899], ["Br", "2a", 0.8079, 0, 0.1787]], "relaxed_in": "r²SCAN+rVV10", "starting_structure": "a calculated one from the Alexandria database"}, "ground_state": {"method": "r²SCAN+rVV10", "program": "dft", "energy_above_hull_meV_per_atom": 11, "band_gap_eV": 3.95, "band_gap_with_spin_orbit_eV": 3.78, "magnetic_order": "none"}, "run_times": {"this_property": ["HSE06 single point with band energies, 2 runs (4 atoms): 6 s (45 k-points, bands at 2 k-points) and 10 s (63 k-points, bands at 5 k-points) on 16 vCPUs (Intel Xeon).", "HSE06+SOC single point with band energies (4 atoms, 45 k-points, bands at 2 k-points): 42 s on 16 vCPUs (Intel Xeon).", "Together these used 15 vCPU-minutes."]}}